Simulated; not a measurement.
{"formula": "TlHIF7", "space_group": "P-1", "property": "refractive index and optical absorption", "method": {"name": "r²SCAN by independent particles, moved to HSE06's gap, without excitons, local fields, phonons or spin–orbit coupling", "program": "dft", "known_error": "In our tests on 54 crystals with direct gaps over 1.2 eV, it missed the refractive index measured below the gap by 3% on average, while Abbe numbers were about a quarter too high, and absorption near the edge was often only half the measured."}, "notes": ["Local fields would lower the index and the absorption most for light polarised perpendicular to its layers. In our tests on four layered semiconductors, that index less the one within the layers was 0.2 to 0.6 too high, so a large birefringence may be half the real one, and a small one many times too small or of the wrong sign. If p, d or f levels of Tl and I form a band edge, spin–orbit coupling mixes them, which can brighten a weak or forbidden transition, though not one that parity forbids, and can shrink the spread between polarisations.", "The onsets share the error of HSE06's gap. In our tests on ten halides of Tl or Pb, HSE06 without spin–orbit coupling missed the measured gap by 0.3 eV on average, either way.", "Coordinates of k are in the reciprocal axes of the conventional cell.", "The remaining notes are on the crystal's structure and ground state.", "The gap of a halide in r²SCAN is typically 25 to 35% too narrow, by our tests.", "With spin–orbit coupling a gap in r²SCAN is usually too narrow, so it needn't be nearer the real one than the gap without."], "caution": "Some of these results are doubtful; see the notes after them.", "structure": {"cell": {"a": 5.117, "b": 7.998, "c": 8.226, "alpha": 109.55, "beta": 104.88, "gamma": 92.29}, "sites": [["Tl", "2i", 0.1761, 0.3355, 0.2499], ["H", "2i", 0.1865, 0.7099, 0.5529], ["I", "2i", 0.3107, 0.1507, 0.745], ["F", "2i", 0.0525, 0.835, 0.5312], ["F", "2i", 0.117, 0.34, 0.8517], ["F", "2i", 0.2208, 0.0333, 0.8986], ["F", "2i", 0.2796, 0.6063, 0.5815], ["F", "2i", 0.3983, 0.9943, 0.2882], ["F", "2i", 0.4225, 0.7256, 0.0392], ["F", "2i", 0.4946, 0.3154, 0.672]], "relaxed_in": "r²SCAN", "starting_structure": "a guess, made by putting other elements into another crystal's structure, and relaxing or resizing it with learned potentials"}, "values": {"refractive_index_at_long_wavelengths": 1.67, "electronic_permittivity": 2.78, "refractive_index_at_589_nm": 1.69, "refractive_index_at_589_nm_by_polarisation": {"at 53° from c": 1.64, "at 31° from a": 1.7, "at 18° from b": 1.73}, "birefringence_at_long_wavelengths": 0.088, "birefringence_at_589_nm": 0.094, "abbe_number": 36, "onset_of_direct_absorption_at_1_per_μm_eV": 5.84, "onset_above_band_gap_eV": 0.13, "onset_of_direct_absorption_at_10_per_μm_eV": 6.01, "direct_absorption_at_589_nm_per_μm": 0, "efficiency_of_an_ideal_solar_cell_0.5_μm_thick_by_direct_absorption_percent": 0.0}, "ground_state": {"method": "r²SCAN", "program": "dft", "energy_above_hull_meV_per_atom": 0, "magnetic_order": "none"}, "notes_on_the_results": {"notes": ["Every transition is moved up by 0.75 eV, which makes the least direct gap 5.81 eV, as in HSE06. The band gap in HSE06 is 5.71 eV, and without phonons nothing is absorbed between the two.", "The transition across r²SCAN's least direct gap, at the zone-boundary point k = (0, 0, 0.5), is forbidden or nearly so: its Kane energy 2|p|²/m is under 0.01 eV. The first transition at that point whose mean Kane energy is 1 eV or more lies 0.33 eV higher.", "Some polarisation reaches 1 per μm at 5.82 eV, and at 5.90 eV all of them do, a spread of 0.08 eV. The first polarisation lies at 49° from a and the last at 42° from b, 83° apart.", "Up to 13 eV, the mean ε₂, smoothed by 0.1 eV, has 5 peaks, of which the lowest in energy and the most prominent are 3.6 at 6.5 eV, 4.4 at 8.5 eV, 3.1 at 10.1 eV and 1.5 at 12.4 eV.", "Spin–orbit coupling, which is left out, narrows the least direct gap by 0.36 eV, and may move the onsets by as much."]}, "run_times": {"this_property": ["HSE06 single point with band energies (20 atoms, 20 k-points, bands at 8 k-points): 22 s on 16 vCPUs (AMD EPYC).", "r²SCAN single point with independent-particle optics (20 atoms, 60 k-points, 30-point k-mesh for the optics, 144 bands, k·p interpolation between the k-points): 20 s on 16 vCPUs (AMD EPYC).", "r²SCAN single point with independent-particle optics (20 atoms, 60 k-points, 1 k-point for the optics, 40 empty bands): 12 s on 16 vCPUs (AMD EPYC).", "Together these used 14 vCPU-minutes."]}}